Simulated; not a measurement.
{"formula": "BaSr2F6", "space_group": "I4/mmm", "property": "point defect", "of": {"defect": "Fe on Sr's site"}, "method": {"name": "r²SCAN supercell at one k-point, searched from several starting structures in PBEsol, corrected for its size, and set against HSE06's band edges", "program": "VASP 6.6.1, with our DFT code for the band edges and the permittivity, and pydefect 0.10.1 for the correction", "known_error": "Twenty-nine levels of Ti to Cu, nearly all in tetrahedral semiconductors, were 0.2 eV from measured ones on average, but both in gaps of over 3.5 eV were 0.8 too high; formation energies were 0.5 eV off for Schottky and Frenkel pairs, nearly all in halides, and a like calculation of neutral oxygen vacancies was 0.8 eV off."}, "notes": ["An electron that might trap itself beside it wasn't sought. Only the nearest neighbours are listed, so longer bonds may be left out.", "The remaining notes are on the crystal's structure and ground state.", "The gap of a halide in r²SCAN is typically 25 to 35% too narrow, by our tests."], "caution": "Some of these results are doubtful; see the notes after them.", "structure": {"cell": {"a": 4.177, "c": 17.895}, "sites": [["Ba", "2a", 0, 0, 0], ["Sr", "4e", 0, 0, 0.3295], ["F", "4d", 0, 0.5, 0.25], ["F", "8g", 0, 0.5, 0.0904]], "relaxed_in": "r²SCAN", "starting_structure": "a calculated one from the Alexandria database"}, "values": {"stable_charges": null, "transition_levels": null, "formation_energy_with_fermi_level_at_valence_band_top_eV": null, "formation_energy_with_fermi_level_in_mid_gap_eV": null}, "ground_state": {"method": "r²SCAN", "program": "our DFT code", "energy_above_hull_meV_per_atom": 14, "magnetic_order": "none"}, "notes_on_the_results": {"notes": ["Charges from +2 to −4 were calculated, in a supercell of 81 atoms whose images lie 12.5 Å apart. There, at one mean-value k-point, away from Γ, VASP relaxed 40 defect structures with PBEsol, and then, with r²SCAN, the best at each charge that the defect held. A relaxation stops, often at its first step in the second functional, once it is predicted to gain under 4 meV more in the first or 8 meV in the second, and that gain is counted. One that runs out of steps may have up to 50 meV left. The size correction (after Kumagai and Oba) uses a static permittivity of 7.1.", "The band edges are HSE06's, by our DFT code, 8.7 eV apart. Aligned by the mean electrostatic potential, HSE06's valence-band top lies 1.03 eV below r²SCAN's, and its conduction-band bottom 0.41 eV above r²SCAN's, whose gap is 7.23 eV with the supercell's settings. Unless it is said below, a deep level stays put while those edges move, so its depth changes by that edge's shift.", "The defect's levels aren't settled, since at a charge of +2, +1, 0, −1 and −4 a run didn't finish or didn't settle.", "The study goes on without counting those runs of the defect, so none of the numbers below is settled. As the Fermi level rises through the gap, the defect's charge goes from +2 to +1, then 0, then −1, then −2, then −3. (+2/+1) lies 0.78 eV above the valence-band top and 7.88 eV below the conduction-band bottom. (+1/0) lies 4.31 eV above the valence-band top and 4.35 eV below the conduction-band bottom. (0/−1) lies 7.05 eV above the valence-band top and 1.61 eV below the conduction-band bottom. (−1/−2) lies 7.81 eV above the valence-band top and 0.85 eV below the conduction-band bottom. (−2/−3) lies 8.27 eV above the valence-band top and 0.39 eV below the conduction-band bottom.", "At a charge of 0, with four unpaired electrons and 94% of the atoms' spin on one Fe, it has 4 F at 1.97 Å, where Sr had 8 F at 2.53 Å (of which 4 F are now 3.35 to 3.42 Å away), and lies 1.0 Å off the site. At a charge of −1, with three unpaired electrons and 97% of the atoms' spin on one Fe, it has 4 F at 2.04 to 2.08 Å, where Sr had 8 F at 2.53 Å (of which 4 F are now 3.75 to 3.83 Å away), and lies 1.3 Å off the site. At a charge of +1, with five unpaired electrons and 88% of the atoms' spin on one Fe, it has 6 F at 2.00 Å, where Sr had 8 F at 2.53 Å (of which 2 F are now 3.35 Å away), and lies 0.5 Å off the site. At a charge of +2, with four unpaired electrons and 87% of the atoms' spin on one Fe, it has 5 F at 1.73 to 1.83 Å, where Sr had 8 F at 2.53 Å (of which 3 F are now 2.82 to 3.06 Å away), and lies 0.4 Å off the site, and one F atom has moved 1.2 Å towards the defect's site. At a charge of −2, with four unpaired electrons and 96% of the atoms' spin on one Fe, it has 3 F at 2.13 to 2.44 Å, where Sr had 8 F at 2.53 Å (of which 5 F are now 3.42 to 4.18 Å away), and lies 1.0 Å off the site, and one F atom has moved 2.4 Å away from the defect's site.", "Formation energy, not settled: 1.53 eV with the Fermi level in mid-gap (−3.56 eV at the valence-band top and −1.32 eV at the conduction-band bottom), under the conditions of growth that favour the defect most, with chemical potentials, counted from the elements at 0 K, of 0.00 eV for Fe and −5.40 eV for Sr, in equilibrium with elemental Fe, solid BaF₂ from the Materials Project, solid SrF₂ from the Materials Project and solid BaFe₂F₇ from OQMD. Where the energy is below zero, the defect would form until it had moved the Fermi level. These energies put the crystal 14 meV per atom above its competing phases of other formulas, which is within the functional's error, so it is taken as level with them, which narrows the chemical potentials' range or fixes them.", "At a charge of +1 the defect can capture an electron from the conduction-band bottom, which frees 4.35 eV. Its luminescence isn't settled, since its levels aren't, so these numbers are only for information. The atoms then move, by 8.6 amu^½ Å in mass-weighted distance, and give 1.80 eV to phonons, so the emission peaks at 2.55 eV. Of that relaxation, 0.56 eV is the correction for the cell's size, mostly for the ions' polarisation beyond it. The motion and its forces are only those within the cell. By the forces that set off that motion, the phonons' mean energy is 48 meV, and so the Huang–Rhys factor is 38. That makes the band 0.69 eV wide at half its height in the cold, and 0.81 eV at 300 K. The two states' parabolas cross 0.90 eV up, which is the classical barrier to capture without light. Any error in HSE06's gap passes into these energies.", "At a charge of +2, +1, 0, −1 and −4 at least one starting structure didn't settle, or rearranged the whole cell, and is left out. Where Fe has a partly filled d or f shell, its levels are less sure, since r²SCAN misplaces such a shell."]}, "run_times": {"this_property": ["Our DFT code, r²SCAN single point (9 atoms, 64 k-points): 6 s on 4 vCPUs (AMD EPYC).", "Our DFT code, HSE06 single point with band energies (9 atoms, 75 k-points, bands at 4 k-points): 39 s on 16 vCPUs (AMD EPYC).", "Our DFT code, r²SCAN single point with band energies (9 atoms, 147 k-points, bands at 4 k-points): 7 s on 4 vCPUs (AMD EPYC).", "Our DFT code, r²SCAN DFPT Γ-point phonons, permittivity and Born charges with their ground state (9 atoms, 64 k-points, further k-points of its own for the field's response): 15 s on 16 vCPUs (AMD EPYC).", "pydefect, finite-size charge corrections, 35 runs: 1 to 3 s each on 4 vCPUs, summing to 75 s.", "Its runs, timed or not, include those on the perfect crystal, and any on an element, but not those behind its hull of competing phases."]}}